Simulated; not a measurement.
{"formula": "Mg2InAl", "space_group": "P4/mmm", "property": "electric field gradients and quadrupole couplings", "method": {"name": "r²SCAN", "program": "dft", "known_error": "In our tests on 74 crystals, 83 quadrupole couplings of various elements lay typically 10% from the measured ones, and within 25% four times in five, though small ones can be far off."}, "notes": ["The gradients are for atoms at rest. Vzz is the tensor's principal value of largest size. A coupling is the size of eQVzz/h, for the isotope's tabulated quadrupole moment Q (Stone, IAEA, INDC(NDS)-0833, 2021).", "Spin–orbit coupling is left out, which can move the gradients at and beside In. In our tests it moved some heavy elements' by next to nothing, and Bi's in Bi₂Se₃ by over half."], "caution": "Some of these results are doubtful; see the notes after them.", "structure": {"cell": {"a": 3.108, "c": 8.612}, "sites": [["Mg", "2g", 0, 0, 0.2653], ["In", "1c", 0.5, 0.5, 0], ["Al", "1d", 0.5, 0.5, 0.5]], "relaxed_in": "r²SCAN", "starting_structure": "a calculated one from the Alexandria database"}, "values": {"sites": {"Mg": {"Vzz_1e21_V_per_m2": 0.08, "asymmetry": 0.0, "isotope": "25Mg", "quadrupole_coupling_size_MHz": 0.381, "highest_NQR_line_MHz": 0.114}, "In": {"Vzz_1e21_V_per_m2": -2.93, "asymmetry": 0.0, "isotope": "115In", "quadrupole_coupling_size_MHz": 54.8, "highest_NQR_line_MHz": 9.13}, "Al": {"Vzz_1e21_V_per_m2": -0.74, "asymmetry": 0.0, "Vzz_axis": "along c", "isotope": "27Al", "quadrupole_coupling_size_MHz": 2.63, "highest_NQR_line_MHz": 0.789}}}, "ground_state": {"method": "r²SCAN", "program": "dft", "energy_above_hull_meV_per_atom": 45, "magnetic_order": "none"}, "notes_on_the_results": {"notes": ["By Löwdin's projections, Al's p orbital along the axis of Vzz holds 1.13 electrons, and the two across it 0.88 each on average. These counts move charge from anions to cations, so they compare only between sites with like neighbours, and to about 0.03 electron. In our tests such counts followed large changes of a gradient, but not always those of about 10%.", "At Mg and In, a coarser mesh of k-points may change the gradient by up to a quarter, or by 0.04 × 10²¹ V/m² where it is small."]}, "run_times": {"this_property": ["r²SCAN single point with electric field gradients (4 atoms, 11,664 k-points): 9 s on 16 vCPUs (AMD EPYC).", "r²SCAN single point with electric field gradients (4 atoms, 4,732 k-points): 13 s on 4 vCPUs (Intel Xeon).", "r²SCAN single point (4 atoms, 2,560 k-points): 6 s on 4 vCPUs (AMD EPYC).", "Together these used 3.7 vCPU-minutes."]}}